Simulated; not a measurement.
{"formula": "Rb2CuVS4", "space_group": "Fddd", "property": "relaxed structure and ground state", "method": {"name": "PBE+D3", "program": "dft", "in_general": "The crystal is relaxed with density functional theory in a plane-wave PAW code, using PBE+D3, with spin. That is PBE, a GGA functional, with the D3(BJ) correction for dispersion forces. DFT starts from a learned potential's guess (PET-MAD or PET-OMat) where that lies near the starting structure, and from the starting structure too where the guess goes far. A few collinear magnetic orders are tried wherever a moment survives, and the relaxation keeps the starting symmetry unless such an order lowers it. All this is at 0 K, for perfectly ordered crystals, without zero-point energy, spin–orbit coupling or a Hubbard U."}, "structure": {"origin_choice": 2, "cell": {"a": 5.394, "b": 13.205, "c": 23.121}, "sites": [["Rb", "16g", 0.125, 0.125, 0.4467], ["Cu", "8a", 0.125, 0.125, 0.125], ["V", "8b", 0.125, 0.125, 0.625], ["S", "32h", 0.1074, 0.2796, 0.9291]], "relaxed_in": "PBE+D3", "starting_structure": "a measured one from the Crystallography Open Database", "before_relaxation": {"space_group": "Fddd", "origin_choice": 2, "cell": {"a": 5.448, "b": 13.31, "c": 23.431}, "sites": [["Rb", "16g", 0.125, 0.125, 0.4469], ["Cu", "8a", 0.125, 0.125, 0.125], ["V", "8b", 0.125, 0.125, 0.625], ["S", "32h", 0.105, 0.2802, 0.9284]]}}, "values": {"volume_Å3_per_atom": 25.73, "density_g_per_cm3": 3.34, "formation_energy_eV_per_atom": -1.035, "band_gap_eV": 1.27, "least_direct_gap_eV": 1.55, "magnetic_order": "none"}, "measured": ["Measured at 293 K: a = 5.448 Å, b = 13.310 Å and c = 23.431 Å (Rumpf et al., European Journal of Solid State and Inorganic Chemistry 34, 1187, 1997; COD 4030899). The relaxed volume is 3.1% smaller. In the measured cell, the relaxed fractional coordinates put every atom within 0.03 Å of its measured place."], "notes_on_the_results": {"notes": ["Relaxed Rb₂CuVS₄: space group Fddd, 16 atoms in the primitive cell, 25.73 Å³ per atom, 3.34 g/cm³", "Neighbours: Rb has 8 S at 3.33 to 3.55 Å. Cu has 4 S at 2.29 Å and 2 V at 2.70 Å [CuS₄ tetrahedron, angles 102 to 114°]. V has 4 S at 2.17 Å and 2 Cu at 2.70 Å [VS₄ tetrahedron]. S has 1 V at 2.17 Å, 1 Cu at 2.29 Å (V–S–Cu 74°) and 4 Rb at 3.33 to 3.55 Å. The shortest Rb–Cu distance is 3.93 Å and Rb–V 3.93 Å.", "Formation energy: −1.035 eV per atom, from bcc Rb (space group Im-3m), fcc Cu (space group Fm-3m), bcc V (space group Im-3m) and orthorhombic S₈ (space group Fddd).", "Magnetism: no moments survive from a start with parallel spins.", "Band gap (PBE+D3): 1.27 eV, indirect, from a point near k = (0.51, 0, 0.28) to a point near k = (0, 0, 0.5). The least direct gap is 1.55 eV, at a point near k = (0.46, 0, 0). Here k is in the reciprocal axes of the conventional cell."]}, "run_times": {"this_calculation": ["PBE+D3 single point, 2 runs (16 atoms): 9 s (20 k-points, spin-polarised) and 15 s (160 k-points) on 4 vCPUs (AMD EPYC).", "PBE+D3 relaxation (16 atoms, 20 k-points, 6 steps): 13 s on 4 vCPUs (AMD EPYC).", "PBE+D3 single point with band energies, 3 runs (16 atoms, 20 k-points): from 9 s (bands at 7 k-points) to 17 s (bands at 28 k-points) on 4 vCPUs (AMD EPYC), summing to 38 s.", "s-dftd3, D3 dispersion energies at several volumes (16 atoms): 1 s on 4 vCPUs (AMD EPYC).", "Together these used 5.1 vCPU-minutes."]}}